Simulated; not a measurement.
{"series": "Crystals in Cmcm with 2+4+4 Sn and 2+4 X in the primitive cell: Hall coefficients", "what_changes": "the element X, and at times its site or the structure's type", "about": "These values are gathered from the members' own records, and the series may have further members that aren't given here. A pair of members is compared in the methods that have both. The methods disagree on it if two put it in opposite orders, each by more than any stated margin, and it's otherwise too close to tell if one is within that margin. Signs are counted likewise. A percentage is null where the mean size is within the margin. Agreement between methods doesn't show that they're right.", "quantities": [{"quantity": "the mean weak-field Hall coefficient at 295 K, for equal mean free paths, in 1e-10 m³/C", "methods_and_checks": ["Plane-wave PAW DFT, on perfect crystals at zero pressure, some of which may really be disordered, or stable only at another pressure or temperature. The main method is r²SCAN. Every method takes the main one's 0 K lattice. The transport is semiclassical, and the scattering isn't calculated: all states are assumed to have equal paths. The mean is a third of the Hall tensor's trace, and is negative for electrons. Our Hall coefficients missed their lab check, which was fixed beforehand for equal paths. In 15 nonmagnetic compounds at room temperature, two of them silicides and none an aluminide, the main method's differed from the measured ones by a median 59%, with one sign wrong, and 5 of 14 elements' signs were wrong too. For equal times the compounds' differed by 57%, with no sign wrong. With the phonons' own scattering they differed by 39%, with no sign wrong, in the 14 that gave a value. Most of the measurements are of films or were read off figures, and three doubtful ones were left out. Other studies of three of our worst misses, which we looked for only afterwards, differ from those used by up to tenfold and lie nearer to ours, so these figures may overstate our errors up to twofold."], "members": [{"member": "Sr3Sn5 (Cmcm)", "note": "In HSE06 the program warned of a possible lower state, with a gap or unpaired spins, though true metals can get that warning too. None was searched for. In r²SCAN its bands' parts of the mean Hall coefficient for equal paths nearly cancel, so unequal scattering could change even its sign.", "r²SCAN": 1.11, "PBEsol": 0.733, "LAK": 1.64, "HSE06": 1.14, "r²SCAN with spin–orbit coupling": 2.2}, {"member": "Ba3Sn5 (Cmcm)", "note": "In HSE06 the program warned of a possible lower state, with a gap or unpaired spins, though true metals can get that warning too. None was searched for. In r²SCAN its bands' parts of the mean Hall coefficient for equal paths nearly cancel, so unequal scattering could change even its sign.", "r²SCAN": 3.43, "PBEsol": 3.33, "LAK": 3.67, "HSE06": 3.59, "r²SCAN with spin–orbit coupling": 4.11}, {"member": "La3Sn5 (Cmcm)", "note": "In HSE06 the program warned of a possible lower state, with a gap or unpaired spins, though true metals can get that warning too. None was searched for.", "r²SCAN": -5.67, "PBEsol": -5.35, "LAK": -6.28, "HSE06": -6.96, "r²SCAN with spin–orbit coupling": -5.82}], "agreement": {"margin": 0.05, "all methods": {"on_each_member's_sign": {"agree": 3, "disagree": 0}, "on_each_pair's_order": {"agree": 3, "disagree": 0}}, "PBEsol against r²SCAN": {"on_each_member's_sign": {"agree": 3, "disagree": 0}, "on_each_pair's_order": {"agree": 3, "disagree": 0}, "mean_difference": -0.0523, "mean_absolute_difference_as_percent_of_the_mean_size": 7.8, "mean_absolute_difference_in_changes_between_members_as_percent_of_their_mean_size": 7.7}, "LAK against r²SCAN": {"on_each_member's_sign": {"agree": 3, "disagree": 0}, "on_each_pair's_order": {"agree": 3, "disagree": 0}, "mean_difference": 0.0533, "mean_absolute_difference_as_percent_of_the_mean_size": 13.5, "mean_absolute_difference_in_changes_between_members_as_percent_of_their_mean_size": 12.5}, "HSE06 against r²SCAN": {"on_each_member's_sign": {"agree": 3, "disagree": 0}, "on_each_pair's_order": {"agree": 3, "disagree": 0}, "mean_difference": -0.367, "mean_absolute_difference_as_percent_of_the_mean_size": 14.5, "mean_absolute_difference_in_changes_between_members_as_percent_of_their_mean_size": 15.9}, "r²SCAN with spin–orbit coupling against r²SCAN": {"on_each_member's_sign": {"agree": 3, "disagree": 0}, "on_each_pair's_order": {"agree": 3, "disagree": 0}, "mean_difference": 0.54, "mean_absolute_difference_as_percent_of_the_mean_size": 18.8, "mean_absolute_difference_in_changes_between_members_as_percent_of_their_mean_size": 13.6}}}, {"quantity": "the mean weak-field Hall coefficient at 295 K, for equal relaxation times, in 1e-10 m³/C", "methods_and_checks": ["Plane-wave PAW DFT, on perfect crystals at zero pressure, some of which may really be disordered, or stable only at another pressure or temperature. The main method is r²SCAN. Every method takes the main one's 0 K lattice. The transport is semiclassical, and the scattering isn't calculated: all states are assumed to have equal times. The mean is a third of the Hall tensor's trace, and is negative for electrons. Our Hall coefficients missed their lab check, which was fixed beforehand for equal paths. In 15 nonmagnetic compounds at room temperature, two of them silicides and none an aluminide, the main method's differed from the measured ones by a median 59%, with one sign wrong, and 5 of 14 elements' signs were wrong too. For equal times the compounds' differed by 57%, with no sign wrong. With the phonons' own scattering they differed by 39%, with no sign wrong, in the 14 that gave a value. Most of the measurements are of films or were read off figures, and three doubtful ones were left out. Other studies of three of our worst misses, which we looked for only afterwards, differ from those used by up to tenfold and lie nearer to ours, so these figures may overstate our errors up to twofold."], "members": [{"member": "Sr3Sn5 (Cmcm)", "note": "In HSE06 the program warned of a possible lower state, with a gap or unpaired spins, though true metals can get that warning too. None was searched for. In r²SCAN its bands' parts of the mean Hall coefficient for equal paths nearly cancel, so unequal scattering could change even its sign.", "r²SCAN": 0.077, "PBEsol": 0.595, "LAK": 0.884, "HSE06": -0.141, "r²SCAN with spin–orbit coupling": 1.63}, {"member": "Ba3Sn5 (Cmcm)", "note": "In HSE06 the program warned of a possible lower state, with a gap or unpaired spins, though true metals can get that warning too. None was searched for. In r²SCAN its bands' parts of the mean Hall coefficient for equal paths nearly cancel, so unequal scattering could change even its sign.", "r²SCAN": 5.47, "PBEsol": 7.45, "LAK": 6.63, "HSE06": 5.91, "r²SCAN with spin–orbit coupling": 7.96}, {"member": "La3Sn5 (Cmcm)", "note": "In HSE06 the program warned of a possible lower state, with a gap or unpaired spins, though true metals can get that warning too. None was searched for.", "r²SCAN": -8.24, "PBEsol": -7.92, "LAK": -8.48, "HSE06": -9.42, "r²SCAN with spin–orbit coupling": -8.07}], "agreement": {"margin": 0.05, "all methods": {"on_each_member's_sign": {"agree": 2, "disagree": 1}, "on_each_pair's_order": {"agree": 3, "disagree": 0}}, "PBEsol against r²SCAN": {"on_each_member's_sign": {"agree": 3, "disagree": 0}, "on_each_pair's_order": {"agree": 3, "disagree": 0}, "mean_difference": 0.939, "mean_absolute_difference_as_percent_of_the_mean_size": 20.4, "mean_absolute_difference_in_changes_between_members_as_percent_of_their_mean_size": 12.1}, "LAK against r²SCAN": {"on_each_member's_sign": {"agree": 3, "disagree": 0}, "on_each_pair's_order": {"agree": 3, "disagree": 0}, "mean_difference": 0.576, "mean_absolute_difference_as_percent_of_the_mean_size": 16.0, "mean_absolute_difference_in_changes_between_members_as_percent_of_their_mean_size": 10.2}, "HSE06 against r²SCAN": {"on_each_member's_sign": {"agree": 2, "disagree": 1}, "on_each_pair's_order": {"agree": 3, "disagree": 0}, "mean_difference": -0.319, "mean_absolute_difference_as_percent_of_the_mean_size": 13.3, "mean_absolute_difference_in_changes_between_members_as_percent_of_their_mean_size": 11.8}, "r²SCAN with spin–orbit coupling against r²SCAN": {"on_each_member's_sign": {"agree": 3, "disagree": 0}, "on_each_pair's_order": {"agree": 3, "disagree": 0}, "mean_difference": 1.4, "mean_absolute_difference_as_percent_of_the_mean_size": 30.6, "mean_absolute_difference_in_changes_between_members_as_percent_of_their_mean_size": 16.9}}}, {"quantity": "the transverse magnetoresistance at 295 K, in 10 T and for a path of 10 nm, in %", "methods_and_checks": ["Plane-wave PAW DFT, on perfect crystals at zero pressure, some of which may really be disordered, or stable only at another pressure or temperature. The main method is r²SCAN. Every method takes the main one's 0 K lattice. The transport is semiclassical, and the scattering isn't calculated: all states are assumed to have equal paths. It's a mean over three axes at right angles, and has no lab check."], "members": [{"member": "Sr3Sn5 (Cmcm)", "note": "In HSE06 the program warned of a possible lower state, with a gap or unpaired spins, though true metals can get that warning too. None was searched for.", "r²SCAN": 3.4, "PBEsol": 3.7, "LAK": 3.5, "HSE06": 3.3, "r²SCAN with spin–orbit coupling": 3.7}, {"member": "Ba3Sn5 (Cmcm)", "note": "In HSE06 the program warned of a possible lower state, with a gap or unpaired spins, though true metals can get that warning too. None was searched for.", "r²SCAN": 2.8, "PBEsol": 3.2, "LAK": 2.9, "HSE06": 2.8, "r²SCAN with spin–orbit coupling": 3.2}, {"member": "La3Sn5 (Cmcm)", "note": "In HSE06 the program warned of a possible lower state, with a gap or unpaired spins, though true metals can get that warning too. None was searched for.", "r²SCAN": 4.7, "PBEsol": 5.2, "LAK": 4.8, "HSE06": 4.7, "r²SCAN with spin–orbit coupling": 4.3}], "agreement": {"margin": 0.01, "all methods": {"on_each_member's_sign": {"agree": 3, "disagree": 0}, "on_each_pair's_order": {"agree": 3, "disagree": 0}}, "PBEsol against r²SCAN": {"on_each_member's_sign": {"agree": 3, "disagree": 0}, "on_each_pair's_order": {"agree": 3, "disagree": 0}, "mean_difference": 0.4, "mean_absolute_difference_as_percent_of_the_mean_size": 11.0, "mean_absolute_difference_in_changes_between_members_as_percent_of_their_mean_size": 10.5}, "LAK against r²SCAN": {"on_each_member's_sign": {"agree": 3, "disagree": 0}, "on_each_pair's_order": {"agree": 3, "disagree": 0}, "mean_difference": 0.1, "mean_absolute_difference_as_percent_of_the_mean_size": 2.8, "mean_absolute_difference_in_changes_between_members_as_percent_of_their_mean_size": 0.0}, "HSE06 against r²SCAN": {"on_each_member's_sign": {"agree": 3, "disagree": 0}, "on_each_pair's_order": {"agree": 3, "disagree": 0}, "mean_difference": -0.0333, "mean_absolute_difference_as_percent_of_the_mean_size": 0.9, "mean_absolute_difference_in_changes_between_members_as_percent_of_their_mean_size": 5.3}, "r²SCAN with spin–orbit coupling against r²SCAN": {"on_each_member's_sign": {"agree": 3, "disagree": 0}, "on_each_pair's_order": {"agree": 3, "disagree": 0}, "mean_difference": 0.1, "mean_absolute_difference_as_percent_of_the_mean_size": 10.1, "mean_absolute_difference_in_changes_between_members_as_percent_of_their_mean_size": 42.1}}}]}